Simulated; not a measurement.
{"formula": "Rb3LaAc2O6", "space_group": "C2/m", "property": "spin–orbit splittings at the band edges", "method": {"name": "r²SCAN with spin–orbit coupling", "program": "dft", "known_error": "In our tests on 11 semiconductors with no atom heavier than tellurium, r²SCAN's split-off energies were typically 5% under the measured ones (in Carrier and Wei, arXiv:cond-mat/0403409), while its gaps are usually too narrow, and its spin splittings have had only one test against measurement (Sakano et al., arXiv:1205.3005)."}, "notes": ["The bands, and so the gap, were made self-consistent with spin–orbit coupling, with no atom moved.", "The crystal has an inversion, which with time reversal keeps every level twofold, so no band's spins are split.", "Coordinates of k are in the reciprocal axes of the conventional cell.", "The remaining notes are on the crystal's structure and ground state.", "The gap in r²SCAN is typically 20 to 30% too narrow, by our tests.", "With spin–orbit coupling a gap in r²SCAN is usually too narrow, so it needn't be nearer the real one than the gap without."], "structure": {"cell": {"a": 6.633, "b": 11.489, "c": 6.928, "beta": 108.59}, "sites": [["Rb", "2a", 0, 0, 0], ["Rb", "4g", 0, 0.3358, 0], ["La", "2d", 0, 0.5, 0.5], ["Ac", "4h", 0, 0.1668, 0.5], ["O", "4i", 0.2361, 0, 0.6853], ["O", "8j", 0.2245, 0.3372, 0.6854]], "relaxed_in": "r²SCAN", "starting_structure": "a calculated one from the Alexandria database"}, "values": {"r²SCAN_gap_without_the_coupling_eV": 3.68, "r²SCAN_gap_with_the_coupling_eV": 3.49, "valence_top_at": "zone-boundary point k = (0, 1, 0)", "conduction_bottom_at": "Γ", "valence_spin_splitting_meV": 0, "valence_spin_splitting_coefficient_α_eV_Å": 0, "conduction_spin_splitting_meV": 0, "conduction_spin_splitting_coefficient_α_eV_Å": 0}, "ground_state": {"method": "r²SCAN", "program": "dft", "energy_above_hull_meV_per_atom": 2, "magnetic_order": "none"}, "notes_on_the_results": {"notes": ["Without the coupling, neither edge is a threefold level that lies clear of the other bands, so no split-off energy is given."]}, "run_times": {"this_property": ["r²SCAN+SOC single point with band energies (12 atoms, 36 k-points, with a search for the band edges over many further k-points): 3.1 min on 16 vCPUs (AMD EPYC)."]}}